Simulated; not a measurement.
{"formula": "Sn3B3O7F", "space_group": "Pna2_1", "property": "Bader charges", "method": {"name": "r²SCAN, with Bader's analysis of the density", "program": "our DFT code", "known_error": "In our tests on over 100 crystals, our DFT code's and VASP's mean charges of an element differed by 0.01 e in the median, and by about 0.3 e at most, in perchlorates, where our DFT code's match a calculation with all the electrons."}, "notes": ["Sites are numbered by element in the order of the structure's list, and are given only where an element's atoms differ by 0.05 e or more.", "A Bader charge is not an oxidation state: in a salt it's usually smaller, and in an alloy it also counts how the atoms share the space.", "Our own script averages the atoms' charges, and gives any maximum of the density on a bond between two like atoms of a non-metal or metalloid to those atoms.", "The values leave out spin–orbit coupling.", "The remaining notes are on the crystal's structure and ground state.", "The gap in r²SCAN is typically 20 to 30% too narrow, by our tests."], "structure": {"cell": {"a": 9.305, "b": 7.734, "c": 12.263}, "sites": [["Sn", "4a", 0.0161, 0.1741, 0.0193], ["Sn", "4a", -0.0155, 0.3715, 0.5], ["Sn", "4a", 0.2212, 0.3985, 0.2487], ["B", "4a", 0.17, 0.4239, 0.8203], ["B", "4a", 0.2215, 0.7667, 0.1723], ["B", "4a", 0.2065, 0.5718, 0.6402], ["O", "4a", 0.0755, 0.5901, 0.5752], ["O", "4a", 0.1206, 0.4208, 0.924], ["O", "4a", 0.1646, 0.6133, 0.1369], ["O", "4a", 0.1691, 0.5701, 0.7581], ["O", "4a", 0.1961, 0.2182, 0.1215], ["O", "4a", 0.2236, 0.9084, 0.1074], ["O", "4a", 0.221, 0.2695, 0.7763], ["F", "4a", 0.0743, 0.9268, 0.684]], "relaxed_in": "r²SCAN", "starting_structure": "a calculated one from the Open Quantum Materials Database"}, "values": {"mean_charges_e": {"Sn": 1.46, "B": 2.43, "O": -1.55, "F": -0.79}, "charges_of_unlike_sites_e": {"Sn1": 1.48, "Sn2": 1.41, "Sn3": 1.48, "O1": -1.46, "O2": -1.52, "O3": -1.5, "O4": -1.64, "O5": -1.45, "O6": -1.64, "O7": -1.65}, "mean_basin_volumes_Å3": {"Sn": 28.1, "B": 1.5, "O": 15.9, "F": 16.8}}, "ground_state": {"method": "r²SCAN", "program": "our DFT code", "energy_above_hull_meV_per_atom": 0, "magnetic_order": "none"}, "run_times": {"this_property": ["Our DFT code, r²SCAN single point with Bader charges (56 atoms, 54 k-points): 67 s on 16 vCPUs (AMD EPYC)."]}}